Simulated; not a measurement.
{"film": "amorphous Al₂O₃", "guest": "Cd", "method": "Plane-wave PAW DFT in our DFT code, at Γ, in fixed periodic cells with one added atom of the guest. Many starts were proposed by a learned potential, and r²SCAN found every structure here, with a cutoff of 330 eV, coarse grids and a held total spin. Energies are single points at those structures, with a free spin and the program's search for lower electronic states, in r²SCAN, r²SCAN+rVV10 and PBEsol at 570 eV, and in HSE06 and DD-PBE0 at 510 eV. (The cutoffs are smooth, and the program's warnings quote their upper ends, 10% higher.) Another method may prefer another site, spin or path than r²SCAN's. DD-PBE0 is PBE0 with 1/ε∞ of exact exchange, here 0.36. A full shell with a wide gap was tested for a magnetic state only in r²SCAN. There is no spin–orbit coupling, and no thermal or zero-point term. A cell's highest filled and lowest empty Kohn–Sham levels are given where they lie at the guest, shifted for its images, which can put them outside the gap.", "cells": "The film is modelled by 6 periodic cells, with no surface, which were chosen from 8 for a low energy and a wide gap. First the learned potential PET-MAD-S 1.6 quenched them from the melt at a median rate of about 60 K/ps, with springs to keep hot anions from pairing. r²SCAN, in an earlier build of our DFT code, then aged each by keeping whichever of over 100 local disturbances lowered it, and r²SCAN+rVV10 relaxed it to zero stress. This record uses 4 of them.", "check_against_measurements": "We found no measured energy of solution or charge level to check these against. Ten ions' bonds in silica, two silicate glasses and As₂Se₃ were a mean of 3.7% from those in X-ray absorption, and mostly too long, which missed our mark of 3%. The measured ions have compensating charges nearby, which these lack, and six are in a glass of another composition.", "known_errors": "Cells scatter by a median 0.14 eV, and in 10 trials another seed's first search moved the stablest energy by a mean of 0.15 eV (each about 6% of a typical one), and at worst by 0.65 eV. In cells four times as large, 9 energies at charge +1 moved by a mean of 0.02 eV (about 1%), 16 at +2 by 0.10 eV (2%), and 10 at higher charges by 0.25 eV (5%), and at worst by 0.53 eV. About a tenth of charged sites have a potential that is centred away from the guest, and can be further off. VASP's r²SCAN, at the same structures, differed from 21 energies of solution by a mean of 0.04 eV (1.5%). A search twice as hard found a site over 0.1 eV lower for 16 of 81 charges, and ended that much higher for 3. Real films have rarer and deeper sites, and other defects, than a few small cells do, and their density may differ.", "film_alone": {"atoms_in_a_cell": {"Al": 44, "O": 66}, "density_g_per_cm3": 3.18, "r²SCAN_permittivity_at_Γ_as_a_median_of_three_cells": {"static": 7.99, "optical": 2.79}, "gap_at_Γ_eV": {"r²SCAN": 4.46, "r²SCAN+rVV10": 4.38, "PBEsol": 3.7, "HSE06": 5.53, "DD-PBE0": 7.41}}, "definitions": "An energy of solution is that of moving one atom from its own crystal (hcp Cd, relaxed in each semilocal method on a dense mesh), or from the vacuum, to the lowest site found in a cell. Any electrons go to or from the middle of that method's gap. A real contact sets another Fermi level, and each eV higher adds the charge × 1 eV, so a negative energy needn't mean that the metal dissolves. A charge is the whole cell's, and needn't be the guest's oxidation state. Its images are corrected by Kumagai and Oba's scheme. Charges from 0 to +2 were tried. A learned potential relaxed over 100 starts in a cell, in its voids and its bonds, and at each charge r²SCAN relaxed the lowest few and some others. In cell 1 r²SCAN also started from low sites found there for Pb, Au and Sb. In cell 2 r²SCAN also started from low sites found there for Sc, Ti and Ca. In cell 3 r²SCAN also started from low sites found there for Mo, Rh and Sb. In cell 4 r²SCAN also started from low sites found there for Zr, Mo and Pd. The guest replaces no atom, so a slow reaction with the film could end lower. A charge has values only if r²SCAN leaves no loose electron, hole or spin in the film in at least half of the cells, though the film's own bonds may take up or give a pair of electrons. A level under 0 or over the gap lies in a band. Two of the film's atoms count as bonded up to 0.33 Å over their covalent radii's sum, unless both are Si, Ge, B or P and they share two or more N, O or C neighbours. A bond is listed as broken or made only if their distance also changes by over 0.5 Å, and a metal's contacts with metals, Si or Ge aren't listed.", "methods_agree_on": {"the_sign_from_its_crystal": true, "the_sign_from_the_free_atom": true}, "doubts": ["Some of these results are doubtful; see the notes after them."], "notes_on_the_results": {"doubts": ["At charge 0, the cells' sites rank quite differently in PBEsol and DD-PBE0 than in r²SCAN, so the mean there is probably too high, and its levels unsure.", "At charge +1 in cell 2, in r²SCAN, r²SCAN+rVV10, PBEsol, HSE06 and DD-PBE0, an electron lies in the film, away from the guest.", "At charge +1 in cell 2, the program questions the state or energy in HSE06 and DD-PBE0 (gap_may_close).", "At charge +1 in cell 3, the film ends 0.21 eV lower in r²SCAN once the guest is taken out again, and that gain isn't counted.", "At charge +1, the cells' sites rank quite differently in PBEsol and DD-PBE0 than in r²SCAN, so the mean there is probably too high, and its levels unsure.", "At charge +2 in cell 3, the film ends 0.21 eV lower in r²SCAN once the guest is taken out again, and that gain isn't counted.", "At charge +2, the cells' sites rank quite differently in DD-PBE0 than in r²SCAN, so the mean there is probably too high, and its levels unsure."]}, "run_times": ["relaxations with a learned potential, and not DFT, 24 runs (111 atoms): 6 to 25 s each on one shared H100.", "relaxations at each charge, in r²SCAN at the searches' cutoff, in our DFT code, 4 runs (111 atoms): 646 to 738 s each on 8 vCPUs (AMD EPYC, AMD EPYC 9755, Intel Xeon).", "relaxations at each charge, in r²SCAN at the searches' cutoff, in our DFT code, 13 runs (111 atoms): 84 to 612 s each on 4 vCPUs (AMD EPYC, AMD EPYC 9755).", "single points in r²SCAN, then r²SCAN+rVV10, then PBEsol, with the search for lower states, in our DFT code, 16 runs (110 to 111 atoms): 32 to 184 s each on 8 vCPUs (AMD EPYC, AMD EPYC 9755, Intel Xeon).", "single points in HSE06, then DD-PBE0, with the search for lower states, in our DFT code, 4 runs (110 atoms): 12 to 19 s each on one H200.", "relaxations of the film with the guest taken out, in r²SCAN at the searches' cutoff, in our DFT code, 10 runs (110 atoms): 70 to 201 s each on 4 vCPUs (AMD EPYC, AMD EPYC 9755, Intel Xeon).", "single points in r²SCAN, with the search for lower states, in our DFT code, 10 runs (110 atoms): 42 to 132 s each on 8 vCPUs (AMD EPYC 9755, Intel Xeon).", "single points in HSE06, then DD-PBE0, with the search for lower states, in our DFT code, 12 runs (111 atoms): 13 to 24 s each on one H100.", "the free atom in r²SCAN, in our DFT code (1 atoms): 21 s on 8 vCPUs (AMD EPYC).", "the free atom in r²SCAN+rVV10, in our DFT code (1 atoms): 33 s on 8 vCPUs (AMD EPYC).", "the free atom in PBEsol, in our DFT code (1 atoms): 8 s on 8 vCPUs (AMD EPYC).", "the free atom in HSE06, in our DFT code (1 atoms): 29 s on 8 vCPUs (AMD EPYC).", "the free atom in DD-PBE0, in our DFT code (1 atoms): 78 s on 8 vCPUs (Intel Xeon).", "the guest's own crystal, relaxed in r²SCAN, in our DFT code (2 atoms): 21 s on 8 vCPUs (AMD EPYC).", "the guest's own crystal, relaxed in r²SCAN+rVV10, in our DFT code (2 atoms): 26 s on 8 vCPUs (AMD EPYC).", "the guest's own crystal, relaxed in PBEsol, in our DFT code (2 atoms): 16 s on 8 vCPUs (AMD EPYC)."]}